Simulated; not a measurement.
{"formula": "PbFeNpO6", "space_group": "P-31c", "property": "Bader charges", "method": {"name": "r²SCAN+U (U = 2.5 eV on Fe and 1 eV on Np), with Bader's analysis of the density", "program": "our DFT code", "known_error": "In our tests on over 100 crystals, our DFT code's and VASP's mean charges of an element differed by 0.01 e in the median, and by about 0.3 e at most, in perchlorates, where our DFT code's match a calculation with all the electrons."}, "notes": ["A Bader charge is not an oxidation state: in a salt it's usually smaller, and in an alloy it also counts how the atoms share the space.", "Our own script averages the atoms' charges, and gives any maximum of the density on a bond between two like atoms of a non-metal or metalloid to those atoms.", "The values leave out spin–orbit coupling.", "The remaining notes are on the crystal's structure and ground state.", "In our tests on oxides, the gap in r²SCAN with a U missed measured ones by 0.5 eV on average, and was about as often too wide as too narrow.", "With spin–orbit coupling a gap in r²SCAN+U is usually too narrow, so it needn't be nearer the real one than the gap without.", "r²SCAN+U can choose the wrong magnetic order, or give one to a crystal that really has none."], "caution": "The crystal's structure or ground state is in some doubt; see the notes after the results.", "structure": {"cell": {"a": 5.389, "c": 10.619}, "sites": [["Pb", "2b", 0, 0, 0], ["Fe", "2c", "1/3", "2/3", 0.25], ["Np", "2d", "2/3", "1/3", 0.25], ["O", "12i", 0.002, 0.3727, 0.6471]], "relaxed_in": "r²SCAN+U (U = 2.5 eV on Fe and 1 eV on Np)", "starting_structure": "a calculated one from the Alexandria database"}, "values": {"mean_charges_e": {"Pb": 1.56, "Fe": 1.92, "Np": 2.92, "O": -1.07}, "mean_basin_volumes_Å3": {"Pb": 21.9, "Fe": 7.8, "Np": 13.4, "O": 15.1}}, "ground_state": {"method": "r²SCAN+U", "program": "our DFT code", "energy_above_hull_meV_per_atom": 126, "magnetic_order": "antiferromagnetic"}, "notes_on_the_results": {"notes": ["The remaining notes are on the crystal's structure and ground state.", "The ground state's band edges weren't searched for again with spin–orbit coupling, so its gap with that may be too wide."]}, "run_times": {"this_property": ["Our DFT code, r²SCAN+U single point with Bader charges (36 atoms, 96 k-points, spin-polarised): 2.3 min on 16 vCPUs (Intel Xeon)."]}}